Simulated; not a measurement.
{"formula": "Pr2O2Te", "space_group": "I4/mmm", "property": "refractive index and optical absorption", "method": {"name": "r²SCAN by independent particles, moved to HSE06's gap, without excitons, local fields, phonons or spin–orbit coupling", "program": "our DFT code"}, "notes": ["If p, d or f levels of Te form a band edge, spin–orbit coupling mixes them, which can shrink the spread between polarisations. The 4f electrons of Pr are held in the core, so every transition from or to them is missing, and the real crystal can absorb light below these onsets.", "The onsets share the error of HSE06's gap. In our tests on six semiconductors with 4f electrons in the core, HSE06's gap was narrower than the measured one, mostly an edge of absorption, by 0.35 eV on average and by up to 0.6.", "The remaining notes are on the crystal's structure and ground state.", "Pr is calculated as trivalent, with its 4f electrons held in the core, so their moment and levels are left out. Its PAW file is pslibrary's, regenerated with an added f projector that was set by agreement with VASP.", "The gap in r²SCAN is usually too narrow, but the 4f levels that are left out, above all Pr's and Tb's, can really lie inside a wide gap, and make the real one narrower still.", "With spin–orbit coupling a gap in r²SCAN is usually too narrow, so it needn't be nearer the real one than the gap without.", "The ground state's values with spin–orbit coupling are our DFT code's without it, plus the changes that VASP finds in r²SCAN, since our DFT code can't add it with our PAW files that hold 4f electrons in the core."], "caution": "Some of these results are doubtful; see the notes after them.", "values": {"refractive_index_at_long_wavelengths": 2.48, "electronic_permittivity": 6.13, "refractive_index_at_589_nm": 2.65, "refractive_index_at_589_nm_by_polarisation": {"across c": 2.74, "along c": 2.46}, "birefringence_at_long_wavelengths": 0.188, "birefringence_at_589_nm": 0.272, "abbe_number": null, "onset_of_direct_absorption_at_1_per_μm_eV": 2.96, "onset_above_band_gap_eV": 0.6, "onset_of_direct_absorption_at_10_per_μm_eV": 3.16, "direct_absorption_at_589_nm_per_μm": 0, "efficiency_of_an_ideal_solar_cell_0.5_μm_thick_by_direct_absorption_percent": 3.9}, "structure": {"cell": {"a": 4.097, "c": 13.063}, "sites": [["Pr", "4e", 0, 0, 0.3406], ["O", "4d", 0, 0.5, 0.25], ["Te", "2a", 0, 0, 0]], "relaxed_in": "r²SCAN", "starting_structure": "a measured one from the Crystallography Open Database"}, "measured": ["The measured optical gap is about 2.6 eV, at an unstated temperature, from a diffuse-reflectance Tauc plot, on a powder, taken here to be of the form with space group I4/mmm (Orr et al., Inorganic Chemistry, 2022). The calculation holds the 4f electrons of Pr in the core, and so leaves out their levels, which may set a measured gap.", "A measured optical gap includes the effect of vibrations, which usually narrow it, by as much as 1 eV in the widest gaps. The exciton's binding lowers it too, and only some calculations include that. It can lie above a calculated one where the gap is indirect or forbidden, or where it is read from a Tauc plot, which depends on the kind of transition that is assumed."], "ground_state": {"method": "r²SCAN", "program": "our DFT code", "energy_above_hull_meV_per_atom": 0, "magnetic_order_without_4f_moments": "none"}, "notes_on_the_results": {"notes": ["Every transition is moved up by 0.33 eV, which makes the least direct gap 2.96 eV, as in HSE06. The band gap in HSE06 is 2.36 eV, and without phonons nothing is absorbed between the two.", "The transition across r²SCAN's least direct gap, at Γ, is allowed: its Kane energy 2|p|²/m is 3.88 eV, as a mean over polarisations (5.8 across c and 0.00 along c). That is summed over the 2 transitions within about 0.03 eV of the lowest.", "Some polarisation reaches 1 per μm at 2.96 eV, and at 3.50 eV all of them do, a spread of 0.54 eV. By axis, it is first reached at 2.96 eV across c and 3.50 eV along c.", "Up to 10 eV, the mean ε₂, smoothed, has peaks of 8.8 at 4.9 eV, 11 at 5.9 eV, 5.6 at 8.6 eV and 6.8 at 9.7 eV.", "The mean index rises by 0.1657 from 656 to 486 nm, for an Abbe number of 10.0, which doesn't count, since with phonons the crystal would absorb some of that light across its indirect gap.", "Sunlight (AM1.5G) offers 8.1 mA/cm² above the band gap of 2.36 eV, of which a film 500 nm thick on a mirror, with no reflection at its front, absorbs 2.1 by direct transitions. With only the radiative loss of a perfect absorber with that gap, a film's efficiency would be 3.9%. With so indirect a gap a real film also absorbs with a phonon's help, as silicon does, and could be far more efficient.", "Spin–orbit coupling, which is left out, narrows the least direct gap by an estimated 0.27 eV, and may move the onsets by as much.", "The remaining notes are on the crystal's structure and ground state.", "The ground state's band edges weren't searched for again with spin–orbit coupling, so its gap with that may be too wide."], "on_the_method": {"known_error": "We have no test with 4f electrons held in the core, and in our tests on 54 other crystals with direct gaps over 1.2 eV, it missed the refractive index measured below the gap by 3% on average."}}, "run_times": {"this_property": ["Our DFT code, HSE06 single point with band energies (5 atoms, 147 k-points, bands at 6 k-points): 70 s on 16 vCPUs (AMD EPYC).", "Our DFT code, r²SCAN single point with independent-particle optics, 2 runs (5 atoms, 147 k-points): 6 s (1 k-point for the optics, 21 empty bands) and 19 s (32 empty bands) on 4 vCPUs (AMD EPYC).", "Together these used 20 vCPU-minutes."]}}